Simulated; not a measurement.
{"formula": "Sr5CaS6", "space_group": "C2/m", "property": "orbital make-up of the electronic states", "method": {"name": "r²SCAN+rVV10, with Löwdin's projections of the states", "program": "our DFT code", "known_error": "In our tests on 61 crystals, our DFT code and VASP agreed within 0.05 eV on a centre and 1 point on a share nine times in ten, but another choice of orbitals often changes a share by 10 to 60% of itself, and typically moves a centre by 0.1 eV, or by 0.3 for an early metal's d and 0.7 for a metal's p."}, "notes": ["Our DFT code projects the states on free atoms' orbitals, made orthogonal by Löwdin's method, and our own script averages over energy, so counts and shares are approximate.", "A shell's centre is the mean energy of the middle 80% of its filled states, over all its element's atoms, and its marks are the means around their 10% and 90% points. Its count includes its share of the bonds, so a formally empty shell has one too.", "Energies are from the valence-band top, and states are counted down to −17 eV. A shell may have gaps between its marks, so its centre is a mean and needn't be a level. Weight in a distant band can pull a mark far out, and the centre too.", "The shares of the highest filled and the lowest empty state are means over any states that are degenerate with them. Those within 0.3 eV can differ, since a flatter band nearby can outweigh that state.", "The rest of the states lies in shells that aren't named, such as most elements' outer s, or in no orbital, as between the atoms. Most metals' empty p shells aren't projected on, so their neighbours' counts and shares take in part of that weight.", "The empty d shells of Sr and Ca are projected on for the shares, and not for the counts.", "The d shells of Sr and Ca are wide enough to take in part of the neighbours' states, so their weight in the filled states can be too high.", "The remaining notes are on the crystal's structure and ground state.", "The gap in r²SCAN+rVV10 is typically 20 to 30% too narrow, by our tests."], "values": {"filled_shells": {"S 3p": {"electrons_per_atom": 5.5, "centre_eV": -1.14, "lower_mark_eV": -2.0, "upper_mark_eV": -0.5}}, "shares_within_0.3_eV_of_the_valence_band_top_percent": {"S 3p": 93, "Sr 4d": 4, "Ca 3d": 1, "the rest": 2}, "shares_within_0.3_eV_of_the_conduction_band_bottom_percent": {"Sr 4d": 82, "Ca 3d": 13, "S 3p": 2, "the rest": 3}, "shares_of_the_highest_filled_state_percent": {"S 3p": 98, "the rest": 2}, "shares_of_the_lowest_empty_state_percent": {"Sr 4d": 84, "Ca 3d": 13, "the rest": 3}}, "structure": {"cell": {"a": 7.303, "b": 12.649, "c": 7.301, "beta": 109.48}, "sites": [["Sr", "2a", 0, 0, 0], ["Sr", "4g", 0, 0.3329, 0], ["Sr", "4h", 0, 0.1665, 0.5], ["Ca", "2d", 0, 0.5, 0.5], ["S", "4i", 0.2562, 0, 0.7451], ["S", "8j", 0.2448, 0.3371, 0.7457]], "relaxed_in": "r²SCAN+rVV10", "starting_structure": "a calculated one from the Alexandria database"}, "ground_state": {"method": "r²SCAN+rVV10", "program": "our DFT code", "energy_above_hull_meV_per_atom": 10, "magnetic_order": "none"}, "run_times": {"this_property": ["Our DFT code, r²SCAN+rVV10 single point with density of states, 2 runs (12 atoms, 4×4×4 k-mesh, 648-point k-mesh for the density of states): 28 to 29 s each on 16 vCPUs (AMD EPYC).", "Of these, the runs added for the analysis of the shells (methods run: r²SCAN+rVV10) used 7.7 vCPU-minutes.", "Of these, the runs added for the analysis of the band edges (methods run: r²SCAN+rVV10) used 7.5 vCPU-minutes.", "A calculation may also rest on runs that weren't added for it."]}}